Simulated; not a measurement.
{"formula": "GaAl3Sb4", "space_group": "P-43m", "property": "point defect", "of": {"defect": "interstitial Sb"}, "method": {"name": "r²SCAN+rVV10 supercell at one k-point, searched from several starting structures in PBEsol, corrected for its size, and set against HSE06's band edges", "program": "VASP 6.6.1, with our DFT code for the band edges and the permittivity, and pydefect 0.10.1 for the correction", "known_error": "This sort of defect wasn't checked systematically, but donors' levels deeper than 0.1 eV were 0.4 eV from measured ones on average, and anion vacancies' 0.6 eV; formation energies were 0.5 eV off for Schottky and Frenkel pairs, nearly all in halides, and a like calculation of neutral oxygen vacancies was 0.8 eV off."}, "notes": ["Charges from +3 to −3 were calculated, in a supercell of 48 atoms whose images lie 10.6 Å apart. There, at one mean-value k-point, away from Γ, VASP relaxed 24 defect structures with PBEsol, and then, with r²SCAN+rVV10, the best at each charge that the defect held. A relaxation stops, often at its first step in the second functional, once it is predicted to gain under 4 meV more in the first or 8 meV in the second, and that gain is counted. One that runs out of steps may have up to 50 meV left. The size correction (after Kumagai and Oba) uses a static permittivity of 12.5.", "The remaining notes are on the crystal's structure and ground state.", "Without spin–orbit coupling, a narrow gap in r²SCAN+rVV10 of a compound of Sb, Te, Hg or Tl can be too wide as well as too narrow.", "With spin–orbit coupling a gap in r²SCAN+rVV10 is usually too narrow, so it needn't be nearer the real one than the gap without."], "caution": "Some of these results are doubtful; see the notes after them.", "structure": {"cell": {"a": 6.146}, "sites": [["Ga", "1a", 0, 0, 0], ["Al", "3c", 0, 0.5, 0.5], ["Sb", "4e", 0.2494, 0.2494, 0.2494]], "relaxed_in": "r²SCAN+rVV10", "starting_structure": "an ordered model of a disordered alloy, made by putting other elements into a structure from the Materials Project or the Crystallography Open Database and relaxing it with the learned potential PET-OMat"}, "values": {"host_band_gap_eV": 1.12, "stable_charges": [1, 0, -1], "transition_levels": [{"charges": "+1/0", "above_valence_band_eV": 0.7, "below_conduction_band_eV": 0.42}, {"charges": "0/-1", "above_valence_band_eV": 0.73, "below_conduction_band_eV": 0.4}], "formation_energy_with_fermi_level_at_valence_band_top_eV": {"+3": 2.71, "+2": 2.92, "+1": 2.62, "0": 3.32, "-1": 4.05}, "formation_energy_with_fermi_level_in_mid_gap_eV": 3.18, "growth_for_these_energies": {"favours_the_defect": "most", "chemical_potentials_from_elements_at_0_K_eV": {"Sb": 0.0}, "in_equilibrium_with": ["elemental Sb"]}, "opposite_growth": {"chemical_potentials_from_elements_at_0_K_eV": {"Sb": -0.41}, "in_equilibrium_with": ["elemental Ga", "solid AlSb from the Materials Project"], "adds_to_formation_energy_eV": 0.41}, "unpaired_electrons": {"+1": 0, "0": 1, "-1": 0}, "capture_of_a_carrier": {"charge_before": 0, "captures": "hole", "zero_phonon_line_eV": 0.7, "relaxation_energy_eV": 0.59, "mean_phonon_energy_meV": 8, "huang_rhys_factor": 78.2, "classical_barrier_to_nonradiative_capture_eV": 0.01, "emission_peak_if_radiative_eV": null, "emission_width_at_300_K_eV": null}}, "ground_state": {"method": "r²SCAN+rVV10", "program": "our DFT code", "energy_above_hull_meV_per_atom": 2, "magnetic_order": "none"}, "notes_on_the_results": {"notes": ["Aligned by the mean electrostatic potential, HSE06's valence-band top lies 0.19 eV below r²SCAN+rVV10's, and its conduction-band bottom 0.18 eV above r²SCAN+rVV10's, whose gap is 0.75 eV with the supercell's settings. These values leave out spin–orbit coupling, which narrows the ground state's gap by 0.21 eV. Unless it is said below, a deep level stays put while those edges move, so its depth changes by that edge's shift.", "At a charge of −1, it has 1 Ga at 2.55 Å, 2 Al at 2.74 to 2.77 Å and 1 Sb at 2.84 Å, and one Sb atom has moved 1.5 Å away from it. At a charge of 0, with one unpaired electron and 55% of the atoms' spin on two Sb, it has 1 Ga at 2.58 Å, 1 Sb at 2.78 Å and 2 Al at 2.81 to 2.84 Å, and one Sb atom has moved 1.5 Å away from it. At a charge of +1, it has 1 Ga at 2.53 Å and 2 Sb at 2.80 Å, and one Ga atom has moved 1.1 Å away from it.", "At a charge of +3 it or the atoms near it can rearrange, but the best such structure that was found misses being stable by 0.09 eV where it comes nearest: it has 3 Al at 2.87 to 2.91 Å, 1 Ga at 2.88 Å and 6 Sb at 3.09 to 3.19 Å.", "These energies put the crystal 2 meV per atom above its competing phases of other formulas, which is within the functional's error, so it is taken as level with them, which narrows the chemical potentials' range or fixes them.", "At a charge of 0 the defect can capture a hole from the valence-band top, which frees 0.70 eV. The atoms then move, by 24.3 amu^½ Å in mass-weighted distance, and give 0.59 eV to phonons, so the emission peaks at 0.11 eV. By the forces that set off that motion, the phonons' mean energy is 8 meV, and so the Huang–Rhys factor is 78. That makes the band 0.16 eV wide at half its height in the cold, and 0.41 eV at 300 K. The two states' parabolas cross 0.01 eV up, which is the classical barrier to capture without light. Any error in HSE06's gap passes into these energies. Stiff modes rule the phonons' mean energy, so the Huang–Rhys factor is a lower bound. By these energies so much of what the capture frees goes to phonons that it would hardly give light, so its peak and width are only for information. In our tests in GaN, this method's emission peaks were 0.15 to 0.9 eV too low.", "Not every starting structure settled in the search for a distortion that traps an electron at a charge of +1, so a lower state at a charge of 0 may have been missed.", "These numbers aren't settled, and are only for information. With the Fermi level at the valence-band top, the formation energy came out at 8.52 eV at a charge of −3.", "With the Fermi level at the valence-band top, the formation energy is 6.72 eV at a charge of −2. By these runs that charge is never stable, and in a larger cell the defect may not keep it.", "The size correction reaches 1.8 eV, so the energy at a charge of +3 is less sure. The charge 0 is stable by only 0.01 eV, which is within this method's error, so it may not be stable at all. Each charge's spin was chosen in PBEsol, at a k-point that splits degenerate levels, so a higher one may be the true one. Only its likeliest places were calculated, so a lower one may have been missed. Only the nearest neighbours are listed, so longer bonds may be left out."]}, "run_times": {"this_property": ["Our DFT code, r²SCAN single point, 2 runs (8 atoms): 5 s (54 k-points) and 8 s (256 k-points) on 4 vCPUs (AMD EPYC).", "Our DFT code, r²SCAN single point with band energies, 3 runs (8 atoms, 5×5×5 k-mesh): from 6 s (bands at 4 k-points) to 11 s (bands at 36 k-points) on 4 vCPUs (AMD EPYC), summing to 23 s.", "Our DFT code, HSE06 single point (8 atoms, 54 k-points): 17 s on 16 vCPUs (AMD EPYC).", "Our DFT code, r²SCAN DFPT Γ-point phonons, permittivity and Born charges with their ground state (8 atoms, 5×5×5 k-mesh, 7×7×7 k-mesh for the density and further k-points of its own for the field's response): 27 s on 16 vCPUs (AMD EPYC).", "pydefect, finite-size charge corrections, 30 runs: 2 to 3 s each on 4 vCPUs, summing to 73 s.", "Its runs, timed or not, include those on the perfect crystal, and any on an element, but not those behind its hull of competing phases."]}}